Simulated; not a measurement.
{"formula": "Na3AgPu2Se6", "space_group": "C2/m", "property": "magnetic ground state among collinear orders", "method": {"name": "r²SCAN+rVV10", "program": "dft", "known_error": "On compounds of Ce, Yb and the actinides in our tests, it told rightly whether a magnet has a net moment or is an antiferromagnet in 29 of 41, and gave moments to 30 of 43 that have no magnetic order."}, "notes": ["The moments are spins alone, and a site's is that within a sphere whose radius is about 0.4 of its atom's shortest bond.", "A label such as Se1 counts that element's sites, in the structure's order.", "The values with spin–orbit coupling rest on a further run, with no atom moved and the spins started along c. All the others leave it out. A small change in an actinide's spin doesn't show that the coupling matters little.", "A partly filled 5f shell has several states in r²SCAN, and a calculation can end in one that is up to 0.1 eV per atom above the lowest, with another gap and another ranking of the magnetic orders.", "The moments on plutonium are the spins alone, without the orbital moment, which opposes the spin and is usually as large or larger. The real moments on plutonium, and their order, may be quite different, or they may vanish. With five 5f electrons plutonium's real moment is about 1 μB at most, and with six it is zero, so a larger spin here doesn't mean a larger real moment.", "r²SCAN puts the filled 5f levels of plutonium too high and the empty ones too low, so the real gap may be much wider than r²SCAN's."], "caution": "Some of these results are doubtful; see the notes after them.", "values": {"magnetic_order": "antiferromagnetic", "kind_of_order_is_decided_in_this_method": false, "net_moment_μB_per_formula_unit": 0.0, "site_moments_μB": {"Ag": [0.06, -0.06], "Pu": [4.25, -4.25], "Se1": [0.1, -0.1], "Se2": [0.13, -0.13]}, "with_spin_orbit": {"sizes_of_spin_moments_μB": {"Pu": 4.02}}, "without_it_on_the_same_k_points": {"sizes_of_spin_moments_μB": {"Pu": 4.25}}}, "structure": {"cell": {"a": 7.06, "b": 12.388, "c": 7.24, "beta": 109.38}, "sites": [["Na", "2a", 0, 0, 0], ["Na", "4g", 0, 0.3388, 0], ["Ag", "2d", 0, 0.5, 0.5], ["Pu", "4h", 0, 0.1667, 0.5], ["Se", "4i", 0.2342, 0, 0.7344], ["Se", "8j", 0.2488, 0.3283, 0.7325]], "relaxed_in": "r²SCAN+rVV10", "starting_structure": "a calculated one from the Alexandria database"}, "ground_state": {"method": "r²SCAN+rVV10", "program": "dft", "energy_above_hull_meV_per_atom": 23}, "notes_on_the_results": {"notes": ["By their coarse meshes of k-points, the list's energies can be several meV off.", "The magnetic order is undecided, since the lowest states are too close to rank with confidence. One of them has a net moment of 8.0 μB per formula unit, and the values are for another. Spins are parallel out to 7.13 Å, and opposed in all of the Pu–Pu pairs at 7.22 Å and in all at 7.24 Å. The spins form alternating (001) layers, 6.8 Å apart.", "This is the lowest state found from 13 collinear starts. The list's distances and energies, per Pu, are from rougher runs with fewer k-points, on the structure relaxed from parallel spins. With the full k-points, and relaxed only where that promised a gain, this state lies 0.5 meV per Pu below parallel spins. Relaxing this order promised next to no gain, so its structure is the one to which the parallel start relaxed. The gap depends on the order: in r²SCAN+rVV10 and on the same k-points, another state, with a net moment of 8.0 μB per formula unit, has a gap that is 0.06 eV narrower. The list leaves out further states, from +8.0 up.", "The ground state's band edges weren't searched for again with spin–orbit coupling, so its gap with that may be too wide."]}}